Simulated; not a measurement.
{"formula": "MgGaAlSe4", "space_group": "I-4", "property": "relaxed structure and formation energy", "method": {"name": "r²SCAN+rVV10", "program": "dft", "known_error": "On compounds with a large volume per atom in our tests, it missed measured formation enthalpies by 0.06 eV per atom and volumes by 1.7% on average. Its competing phases and elements may have used any of our builds. Put on one zero, their energies agreed within 0.13 meV per atom in nine of ten, but about one magnetic run in fifty ended in another state."}, "notes": ["A learned potential took the relaxation's first steps, and DFT finished it. No distortion of lower symmetry was looked for, except any that an order of spins or orbitals brings, so the crystal may be unstable against one.", "The hull is built from a list of measured and predicted phases of these elements, in the same method. Most of those were relaxed by a learned potential and then loosely by DFT, which in a few left the potential's cell as it was.", "Our list of phases has no other structure of this formula, so none was compared.", "The gap in r²SCAN+rVV10 is typically 20 to 30% too narrow, by our tests."], "structure": {"cell": {"a": 5.729, "c": 10.701}, "sites": [["Mg", "2a", 0, 0, 0], ["Ga", "2b", 0, 0, 0.5], ["Al", "2c", 0, 0.5, 0.25], ["Se", "8g", 0.2335, 0.2419, 0.636]], "relaxed_in": "r²SCAN+rVV10", "before_relaxation": {"source": "a calculated one, made by putting other elements into a structure from the Materials Project or the Crystallography Open Database and relaxing it with the learned potential PET-OMat", "space_group": "I-4", "cell": {"a": 5.816, "c": 10.875}, "sites": [["Mg", "2a", 0, 0, 0], ["Ga", "2b", 0, 0, 0.5], ["Al", "2c", 0, 0.5, 0.25], ["Se", "8g", 0.2358, 0.2408, 0.636]]}}, "values": {"formation_energy_eV_per_atom": -1.037, "energy_above_hull_meV_per_atom": 1, "cohesive_energy_eV_per_atom": 3.81, "band_gap_eV": 2.81, "gap_is_direct": true, "least_direct_gap_eV": 2.81, "density_g_per_cm3": 4.13, "volume_Å3_per_atom": 25.08, "magnetic_order": "none", "dimensions_of_bonding": 3, "is_polar": false, "nearest_neighbours_Å": {"Al–Se": 2.4, "Ga–Se": 2.41, "Mg–Se": 2.58}, "neighbours": {"Mg": "4 Se at 2.58 Å [MgSe₄ tetrahedron]", "Ga": "4 Se at 2.41 Å [GaSe₄ tetrahedron]", "Al": "4 Se at 2.40 Å [AlSe₄ tetrahedron, angles 105 to 119°]", "Se": "1 Al at 2.40 Å, 1 Ga at 2.41 Å and 1 Mg at 2.58 Å"}, "shortest_distances_of_other_pairs_Å": {"Mg–Al": 3.92, "Ga–Al": 3.92}, "lowest_mixture_of_other_formulas": [{"formula": "MgAl2Se4", "space_group": "I-4", "share_of_atoms": 0.5, "formation_energy_eV_per_atom": -1.151, "structure_is_by_analogy": true}, {"formula": "MgGa2Se4", "space_group": "I-4", "share_of_atoms": 0.5, "formation_energy_eV_per_atom": -0.925, "structure_is_by_analogy": true}], "energy_above_that_mixture_meV_per_atom": 1}, "notes_on_the_results": {"notes": ["Through its 4 Se, Mg shares corners with 4 Ga and 4 Al. Through its 4 Se, Ga shares corners with 4 Mg and 4 Al. Through its 4 Se, Al shares corners with 4 Mg and 4 Ga.", "The formation energy is relative to hcp Mg, α-Ga, fcc Al and trigonal Se.", "No moments survive from a start with parallel spins.", "The band gap is direct, at Γ. The valence bands are as high at a point near k = (0.2, 0, 0.33), to within 0.01 eV. Here k is in the reciprocal axes of the conventional cell."]}, "run_times": {"relaxation_and_ground_state": ["The learned potential PET-MAD, first guess at the structure, which DFT may not use (7 atoms): 13 s on 4 vCPUs (AMD EPYC).", "r²SCAN+rVV10 single point, 2 runs (7 atoms): 13 s (4×4×4 k-mesh, spin-polarised) and 14 s (245 k-points) on 4 vCPUs (AMD EPYC).", "r²SCAN+rVV10 relaxation (7 atoms, 4×4×4 k-mesh, 5 steps): 15 s on 4 vCPUs (AMD EPYC).", "r²SCAN+rVV10 single point with band energies, 2 runs (7 atoms, 4×4×4 k-mesh): 8 s (bands at 18 k-points) and 16 s (bands at 62 k-points) on 4 vCPUs (AMD EPYC).", "Together these used 5.3 vCPU-minutes."]}}